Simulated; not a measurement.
{"formula": "Yb2O2(CN2)", "space_group": "P-3m1", "property": "magnetic ground state among collinear orders", "method": {"name": "r²SCAN", "program": "dft", "known_error": "On compounds of Ce, Yb and the actinides in our tests, it told rightly whether a magnet has a net moment or is an antiferromagnet in 29 of 41, and gave moments to 30 of 43 that have no magnetic order."}, "notes": ["The moments are spins alone, and a site's is that within a sphere whose radius is about 0.4 of its atom's shortest bond.", "The values with spin–orbit coupling rest on a further run, with no atom moved and the spins started along c. All the others leave it out.", "r²SCAN binds trivalent Yb too weakly, by about 0.6 eV for each Yb atom beyond its usual error, and divalent YbCl₂ by 0.4, in our tests against measurement. It also puts Yb's filled 4f levels too high, which narrows the gap of a compound of divalent Yb or closes it.", "The ground state's two gaps alone don't show whether spin–orbit coupling has inverted the bands.", "Beside the open 4f shell of trivalent Ce, Eu or Yb, the gap in r²SCAN usually opens at the 4f levels, and was 4 to 8 times too narrow in our tests on five oxides."], "caution": "Some of these results are doubtful; see the notes after them.", "structure": {"cell": {"a": 3.638, "c": 8.073}, "sites": [["Yb", "2d", "1/3", "2/3", 0.3226], ["C", "1a", 0, 0, 0], ["O", "2d", "1/3", "2/3", 0.6025], ["N", "2c", 0, 0, 0.1519]], "relaxed_in": "r²SCAN", "starting_structure": "a calculated one from the Materials Project"}, "values": {"magnetic_order": "ferromagnetic", "kind_of_order_is_decided_in_this_method": false, "net_moment_μB_per_formula_unit": 2.0, "magnetisation_T": 0.25, "site_moments_μB": {"Yb": 0.93, "O": 0.04}, "with_spin_orbit": {"sizes_of_spin_moments_μB": {"Yb": 0.86}, "net_spin_moment_μB_per_formula_unit": 1.83}, "without_it_on_the_same_k_points": {"sizes_of_spin_moments_μB": {"Yb": 0.93}, "net_spin_moment_μB_per_formula_unit": 2.0}, "list_of_orders": [{"order": "parallel spins", "energy_meV_per_magnetic_atom": 0}, {"order": "spins opposed in none of the Yb–Yb pairs at 3.55 Å, none at 5.08 Å and all at 5.62 Å", "energy_meV_per_magnetic_atom": 0.2}, {"order": "spins opposed in all of the Yb–Yb pairs at 3.55 Å, all at 5.08 Å and none at 5.62 Å", "energy_meV_per_magnetic_atom": 1.2}, {"order": "spins opposed in all of the Yb–Yb pairs at 3.55 Å, all at 5.08 Å and all at 5.62 Å", "energy_meV_per_magnetic_atom": 1.4}]}, "ground_state": {"method": "r²SCAN", "program": "dft", "energy_above_hull_meV_per_atom": 0}, "notes_on_the_results": {"notes": ["By their coarse meshes of k-points, the list's energies can be several meV off.", "The magnetic order is undecided, since the lowest states are too close to rank with confidence. One of them has opposed spins and no net moment, and the values are for another.", "This is the lowest state found from ten collinear starts. The list's distances and energies, per Yb, are from rougher runs with fewer k-points, on the structure relaxed from parallel spins. With the full k-points, and relaxed only where that promised a gain, the best other state lies 0.2 meV per Yb higher. The gap depends on the order: in r²SCAN and on the same k-points, another state, with opposed spins and no net moment, has a gap that is 0.11 eV wider. The list leaves out further states, from +1.8 up."]}}